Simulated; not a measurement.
{"formula": "MnNbCl6", "space_group": "C2/c", "property": "electric field gradients and quadrupole couplings", "method": {"name": "r²SCAN+U+rVV10 (U = 1.7 eV on Mn)", "program": "dft", "known_error": "In our tests on 74 crystals, none a known magnet or with a U, 83 quadrupole couplings lay typically 10% from the measured ones, but small ones can be far off, and in four salts with nearly degenerate d orbitals Fe's Mössbauer splittings were mostly 1.6 to 3 times too large."}, "notes": ["The gradients are for atoms at rest. Vzz is the tensor's principal value of largest size. A coupling is the size of eQVzz/h, for the isotope's tabulated quadrupole moment Q (Stone, IAEA, INDC(NDS)-0833, 2021). A site's number counts its element's sites in the structure's order.", "The gradients are those of the magnetic state, whose order, uneven filling of the orbitals or slight distortion can give a site a gradient or an asymmetry that the structure's symmetry forbids. Where it makes a site's atoms differ, the largest is given. An NQR line leaves out the hyperfine field of that order, which would split it.", "The remaining notes are on the crystal's structure and ground state.", "r²SCAN+U+rVV10 can choose the wrong magnetic order, or give one to a crystal that really has none."], "caution": "Some of these results are doubtful; see the notes after them.", "values": {"sites": {"Mn": {"Vzz_1e21_V_per_m2": -2.05, "asymmetry": 0.3, "isotope": "55Mn", "quadrupole_coupling_size_MHz": 16.3, "highest_NQR_line_MHz": 4.82}, "Nb": {"Vzz_1e21_V_per_m2": 11.4, "asymmetry": 0.08, "isotope": "93Nb", "quadrupole_coupling_size_MHz": 87.9, "highest_NQR_line_MHz": 14.7}, "Cl1": {"Vzz_1e21_V_per_m2": 5.97, "asymmetry": 0.61, "Vzz_axis": "towards a neighbouring Nb", "isotope": "35Cl", "quadrupole_coupling_size_MHz": 11.8, "highest_NQR_line_MHz": 6.26}, "Cl2": {"Vzz_1e21_V_per_m2": -9.62, "asymmetry": 0.52, "Vzz_axis": "at 90° to its shortest bond (to Nb)", "isotope": "35Cl", "quadrupole_coupling_size_MHz": 19.0, "highest_NQR_line_MHz": 9.92}, "Cl3": {"Vzz_1e21_V_per_m2": -5.16, "asymmetry": 0.94, "Vzz_axis": "at 88° to its shortest bond (to Nb)", "isotope": "35Cl", "quadrupole_coupling_size_MHz": 10.2, "highest_NQR_line_MHz": 5.79}}}, "structure": {"cell": {"a": 6.21, "b": 11.044, "c": 11.578, "beta": 90.46}, "sites": [["Mn", "4e", 0, 0.0093, 0.25], ["Nb", "4e", 0, 0.3305, 0.25], ["Cl", "8f", 0.1512, 0.1747, 0.1276], ["Cl", "8f", 0.1698, 0.488, 0.1296], ["Cl", "8f", 0.1871, 0.1596, 0.6291]], "relaxed_in": "r²SCAN+U+rVV10 (U = 1.7 eV on Mn)", "starting_structure": "a calculated one, made by putting other elements into a structure from the Materials Project or the Crystallography Open Database and relaxing it with the learned potential PET-OMat"}, "ground_state": {"method": "r²SCAN+U+rVV10", "program": "dft", "energy_above_hull_meV_per_atom": 41, "magnetic_order": "ferrimagnetic"}, "notes_on_the_results": {"notes": ["By Löwdin's projections, Cl1's p orbital along the axis of Vzz holds 1.73 electrons, and the two across it 1.84 each on average; Cl2's p orbital along the axis of Vzz holds 1.92 electrons, and the two across it 1.77 each on average; Cl3's p orbital along the axis of Vzz holds 1.84 electrons, and the two across it 1.77 each on average. These counts move charge from anions to cations, so they compare only between sites with like neighbours, and to about 0.03 electron. In our tests an imbalance of under 0.2 electron followed the gradient poorly.", "Where the asymmetry is near 1, Vzz's sign and axis say little.", "The remaining notes are on the crystal's structure and ground state.", "The crystal's relaxation began in space group P-31c with 16 atoms in the primitive cell, and didn't keep that symmetry.", "The electrons with a U may settle in several states, and this is the lowest that a search found in this cell.", "The crystal has moments on Nb, which has no U, and in our tests on such compounds the gap in r²SCAN+U+rVV10 was typically a third of HSE06's."]}, "run_times": {"this_property": ["r²SCAN+U+rVV10 single point with electric field gradients (32 atoms, 72 k-points, spin-polarised): 2.6 min on 16 vCPUs (Intel Xeon).", "r²SCAN+U+rVV10 single point (32 atoms, 72 k-points, spin-polarised): 5.0 min on 16 vCPUs (Intel Xeon).", "Together these used 2.0 vCPU-hours."]}}